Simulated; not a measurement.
{"formula": "CdZnTe2", "space_group": "P-4m2", "property": "core-level shift in X-ray photoemission", "of": {"line": "Zn 2p", "reference": "zinc, in space group 194"}, "method": {"name": "r²SCAN without spin–orbit coupling, with a core electron taken out of one atom in a supercell of 32 atoms, and the valence electrons relaxed (ΔSCF). Our own script subtracts the reference crystal's result", "program": "VASP 6.6.1, with our DFT code and pydefect 0.10.1 for a charged supercell's images", "known_error": "In our tests on 31 lines of mostly covalent crystals with a gap and no oxygen or halogen, it missed the measured shifts by 0.3 eV on average, usually too high, and by about 0.9 in diamond, AlN and ZnS, while in ionic oxides most shifts were about 1 eV too high."}, "notes": ["The hole leaves the supercell charged. The screening part includes a correction of +0.27 eV for its periodic images, with the electrons' permittivity of 7.7 that our DFT code gives in r²SCAN.", "Counted from the valence band's top, as the known error's measurements of such crystals are too, a shift tells as much of that top as of the atom's charge. Counted from the Fermi level, as most spectra are, the line would lie higher by up to that top's real distance from the conduction band. The top is r²SCAN's, whose error differs between kinds of state, so a small shift between two crystals with unlike tops may be the functional's.", "If the valence band's top is mainly of the p states of Te, spin–orbit coupling would raise it, and the shift with it, by tenths of an eV.", "A positive shift is a higher binding energy than the reference's. The initial-state part is from the level's depth in the ground state, and the screening part is positive where the hole is screened less well than in the reference. Satellites, vibrations and surfaces are left out.", "The level's depth is from the crystal's own cell, and the screening part from two runs of the supercell with the same settings, with the hole and without. There the hole's atom is a species of its own, and the others may have softer PAW files.", "The reference was calculated at its measured structure.", "The remaining notes are on the crystal's structure and ground state.", "The gap in r²SCAN+rVV10 is typically 20 to 30% too narrow, by our tests.", "With spin–orbit coupling a gap in r²SCAN+rVV10 is usually too narrow, so it needn't be nearer the real one than the gap without."], "values": {"binding_energy_from_the_valence_band_top_eV": 1021.59, "binding_energy_shift_eV": -0.21, "initial_state_part_eV": -1.12, "screening_part_eV": 0.92, "counted_from": "the valence band's top", "reference_counted_from": "the Fermi level"}, "structure": {"cell": {"a": 4.436, "c": 6.346}, "sites": [["Cd", "1a", 0, 0, 0], ["Zn", "1c", 0.5, 0.5, 0.5], ["Te", "2g", 0, 0.5, 0.2705]], "relaxed_in": "r²SCAN+rVV10", "starting_structure": "an ordered model of a disordered alloy, made by putting other elements into a structure from the Materials Project or the Crystallography Open Database and relaxing it with the learned potential PET-OMat"}, "ground_state": {"method": "r²SCAN+rVV10", "program": "our DFT code", "energy_above_hull_meV_per_atom": 12, "magnetic_order": "none"}, "notes_on_the_results": {"notes": ["The remaining notes are on the crystal's structure and ground state.", "Another structure of this formula, one from the Materials Project in space group I-42d, lies 8 meV per atom below the crystal."]}, "run_times": {"this_property": ["Our DFT code, r²SCAN DFPT permittivity and Born charges with their ground state (4 atoms, 150 k-points, 486-point k-mesh for the density and further k-points of its own for the field's response): 43 s on 4 vCPUs (AMD EPYC).", "pydefect, image-charge correction: 2 s on 4 vCPUs (AMD EPYC).", "Its runs, timed or not, include those on its reference."]}}